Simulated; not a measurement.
{"formula": "CuPdO2", "space_group": "Pmna", "property": "magnetic ground state among collinear orders", "method": {"name": "r²SCAN", "program": "our DFT code", "known_error": "On insulators without a U in our tests, it told rightly whether a magnet has a net moment or is an antiferromagnet in 124 of 135, missed measured ordered moments by 0.4 μB on average, and gave an order to 9 of 22 that really have none. Its competing phases and elements may have used one too. Put on one zero, their energies agreed within 0.13 meV per atom in nine of ten, but about one magnetic run in fifty ended in another state."}, "notes": ["The moments are spins alone, and a site's is that within a sphere whose radius is about 0.4 of its atom's shortest bond."], "caution": "Some of these results are doubtful; see the notes after them.", "structure": {"cell": {"a": 5.247, "b": 4.184, "c": 4.214}, "sites": [["Cu", "2a", 0, 0, 0], ["Pd", "2c", 0.5, 0.5, 0], ["O", "4g", 0.25, 0.2333, 0.25]], "relaxed_in": "r²SCAN", "starting_structure": "a calculated one from the Materials Project"}, "values": {"magnetic_order": "antiferromagnetic", "kind_of_order_is_decided_in_this_method": true, "net_moment_μB_per_formula_unit": 0.0, "site_moments_μB": {"Cu": [0.58, -0.58]}, "list_of_orders": [{"order": "the ground state's order (spins opposed in all of the Cu–Cu pairs at 3.36 Å, none at 4.19 Å, all at 4.22 Å and none at 5.24 Å)", "energy_meV_per_magnetic_atom": -48}, {"order": "spins opposed in all of the Cu–Cu pairs at 3.36 Å, none at 4.19 Å, none at 4.22 Å and none at 5.24 Å", "energy_meV_per_magnetic_atom": -39}, {"order": "spins opposed in half of the Cu–Cu pairs at 3.36 Å, all at 4.19 Å, all at 4.22 Å and all at 5.24 Å", "energy_meV_per_magnetic_atom": -30}, {"order": "spins opposed in half of the Cu–Cu pairs at 3.36 Å, all at 4.19 Å, none at 4.22 Å and none at 5.24 Å", "energy_meV_per_magnetic_atom": -28}, {"order": "parallel spins", "energy_meV_per_magnetic_atom": 0}]}, "ground_state": {"method": "r²SCAN", "program": "our DFT code", "energy_above_hull_meV_per_atom": 0}, "notes_on_the_results": {"notes": ["By their coarse meshes of k-points, the list's energies can be several meV off.", "Only estimates put some other structures of this formula higher, so one may still be lower. They rest partly on a stored DFT result in VASP's r²SCAN, shifted by a fit to the scale of our DFT code's r²SCAN, and partly on a structure that a learned potential relaxed, and DFT didn't.", "Spins are opposed in all of the Cu–Cu pairs at 3.36 Å and in all at 4.18 Å. The spins form alternating (210) layers, 2.2 Å apart.", "This is the lowest state found from 13 collinear starts. The list's distances and energies, per Cu, are from rougher runs with fewer k-points, on the structure relaxed from parallel spins. With the two compared states relaxed and with the full k-points, this state lies 50 meV per Cu below parallel spins. The list leaves out further states, from −26 up. In the list, the state at 0 is a metal.", "Without a U, the gap in r²SCAN of a compound with moments on an open d shell can be several times too narrow."]}}